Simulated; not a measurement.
{"formula": "NiSb2F8", "space_group": "C2/c", "property": "Bader charges", "method": {"name": "r²SCAN+U (U = 2.4 eV on Ni), with Bader's analysis of the density", "program": "our DFT code", "known_error": "In our tests on over 100 crystals, our DFT code's and VASP's mean charges of an element differed by 0.01 e in the median, and by about 0.3 e at most, in perchlorates, where our DFT code's match a calculation with all the electrons."}, "notes": ["Sites are numbered by element in the order of the structure's list, and are given only where an element's atoms differ by 0.05 e or more.", "A Bader charge is not an oxidation state: in a salt it's usually smaller, and in an alloy it also counts how the atoms share the space.", "Our own script averages the atoms' charges, and gives any maximum of the density on a bond between two like atoms of a non-metal or metalloid to those atoms.", "The values leave out spin–orbit coupling.", "The remaining notes are on the crystal's structure and ground state.", "In our tests on five chlorides and bromides, the gap in r²SCAN with a U was up to 1.5 eV too narrow. We have tested no fluoride, whose gap may be several eV too narrow.", "r²SCAN+U can choose the wrong magnetic order, or give one to a crystal that really has none."], "values": {"mean_charges_e": {"Ni": 1.5, "Sb": 2.23, "F": -0.75}, "charges_of_unlike_sites_e": {"F1": -0.77, "F2": -0.76, "F3": -0.74, "F4": -0.71}, "mean_basin_volumes_Å3": {"Ni": 8.8, "Sb": 19.9, "F": 15.5}}, "structure": {"cell": {"a": 11.448, "b": 8.098, "c": 9.569, "beta": 121.41}, "sites": [["Ni", "4e", 0, 0.1654, 0.25], ["Sb", "8f", 0.2243, 0.0486, 0.6448], ["F", "8f", 0.0856, 0.145, 0.1165], ["F", "8f", 0.1306, 0.3371, 0.3963], ["F", "8f", 0.1418, 0.0029, 0.9082], ["F", "8f", 0.1519, 0.3688, 0.7866]], "relaxed_in": "r²SCAN+U (U = 2.4 eV on Ni)", "starting_structure": "a calculated one from the Alexandria database"}, "ground_state": {"method": "r²SCAN+U", "program": "our DFT code", "energy_above_hull_meV_per_atom": 62, "magnetic_order": "antiferromagnetic"}, "notes_on_the_results": {"notes": ["The basins leave out 9% of the cell, where the density is under 0.001 electrons per bohr³."]}, "run_times": {"this_property": ["Our DFT code, r²SCAN+U single point with Bader charges (22 atoms, 120 k-points, spin-polarised): 80 s on 16 vCPUs (AMD EPYC)."]}}